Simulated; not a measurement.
{"material": "amorphous Sn₇₆Mg₁₈Ga₆ oxide", "family": "amorphous oxide semiconductors", "design": {"base": "Sn", "second": "Mg", "second_percent": 18, "third": "Ga", "third_percent": 6, "fourth": null, "fourth_percent": 0}, "nominal_atomic_percent": {"Ga": 2.15, "Mg": 6.45, "O": 64.16, "Sn": 27.24}, "method": "The learned potential PET-MAD-S 1.6 cooled 6 melts of about 99 atoms (starting temperature 3200 to 3500 K) at 72 to 210 K/ps, with its pressure corrected to DFT's, to 45% of their starting temperature, and then to 300 K in a few ps. r²SCAN+rVV10 then relaxed each glass's atoms and volume at 0 K. Springs kept the hot anions from pairing. So fast a quench leaves more disorder than a real glass has, and the composition may really crystallise or unmix. VASP then calculated the cells in r²SCAN+rVV10 at one k-point, without spin. A cell counts as relaxed if no force is over 0.15 eV/Å. A learned potential proposes how the ions follow a strain or a field, and directions in which it slides are pinned. That can leave one cell's modulus a fifth too high. The moduli are Voigt's averages, an upper bound. Neighbours are counted within 1.32 times the cation's usual distance to its three nearest anions, and their means are over the cations. The mean bond length averages each kind of bond's median. The formation energy is from the elements' crystals and molecules, whose runs had their own cutoff and k-meshes, with no correction. The electrons' responses are plain r²SCAN's. ε∞ is from our DFT code, by perturbation theory on a 3×3×3 mesh, with the cells as VASP had relaxed them. The ions' part of κ is VASP's, with Born charges from a finite field at one k-point. The spectrum is VASP's, of independent electrons on a 3×3×3 mesh, with the empty bands raised by HSE06's shift. Tauc's line is fitted where α is 30,000 to 200,000 per cm, and no gap is given where it ends well below the cells' lowest transitions. The index is at 633 nm, from our DFT code's ε∞, with that spectrum's dispersion.", "check_against_measurements": {"summary": "Against measurements on dense films and bulk glasses of oxides and oxynitrides, this method's mean error, and its root-mean-square error in a change, were: density 1% low and 5% (45 cases); Young's modulus 18% low and 21% (29 cases); index 1% high and 3% (34 cases); dielectric constant κ 3% low and 37% (76 cases); Tauc gap 13% low and 23% (31 cases, and 1 with no value). Over amorphous materials of all sorts, they were 1% high and 2% for 50 bond lengths, and 1% high and 13% for 53 coordination numbers. No formation energy or thermal conductivity was compared. Those cases had ε∞ from VASP's finite field at one k-point, so the index and κ with our DFT code's ε∞ haven't been compared with measurements.", "properties": {"density": {"bar": "met", "least_change_taken_as_resolved": "12%"}, "Young's modulus": {"bar": "missed, with an error in a change of 21% (23% among films), against a bar of 11% and 64% for predicting no change", "least_change_taken_as_resolved": "26%"}, "refractive index": {"bar": "missed, with an error in a change of 4.1% among films, against a bar of 3.5% and 19% for predicting no change", "least_change_taken_as_resolved": "7%"}, "dielectric constant κ": {"bar": "missed, with an error in a change of 37% (45% among films), against a bar of 15% and 90% for predicting no change", "least_change_taken_as_resolved": "57%"}, "mean bond length": {"bar": "missed, with an error in a change of 2.7% among films, against a bar of 2% and 22% for predicting no change", "least_change_taken_as_resolved": "4%"}, "mean coordination number": {"bar": "missed, with an error in a change of 13% (15% among films), against a bar of 10% and 69% for predicting no change", "least_change_taken_as_resolved": "17%"}}}, "density_g_per_cm3": {"mean": 6.069, "standard_error": 0.028, "cells": 6}, "youngs_modulus_gpa": {"mean": 133.528, "standard_error": 4.437, "cells": 6}, "refractive_index": {"mean": 2.055, "standard_error": 0.005, "cells": 4}, "static_dielectric_constant": {"mean": 13.304, "standard_error": 0.218, "cells": 4}, "mean_coordination": {"mean": 5.657, "standard_error": 0.03, "cells": 6}, "mean_bond_length_angstrom": {"mean": 2.058, "standard_error": 0.001, "cells": 6}, "formation_energy_ev_per_atom": {"mean": -1.922, "standard_error": 0.007, "cells": 6}, "reuss_lower_bound_on_youngs_modulus_gpa": 126.627, "neighbours": {"Ga": {"O": {"number": 4.75, "median_distance_angstrom": 1.903}}, "Mg": {"O": {"number": 5.231, "median_distance_angstrom": 2.061}}, "O": {"Ga": {"number": 0.15, "median_distance_angstrom": 1.903}, "Mg": {"number": 0.535, "median_distance_angstrom": 2.061}, "Sn": {"number": 2.478, "median_distance_angstrom": 2.066}}, "Sn": {"O": {"number": 5.827, "median_distance_angstrom": 2.066}}}, "notes_on_the_results": {"remarks": ["1 of the 6 melts showed Bragg peaks at first, and ended amorphous only when cooled again, faster.", "HSE06's highest filled and lowest empty levels at Γ, which may be a defect's, lie 2.51, 2.70, 2.61, 2.46 eV apart in the cells. It puts the six levels on each side of the gap 1.13 eV further apart, on average, than r²SCAN does.", "No Tauc gap is given, since the fitted line ends below the cells' lowest transitions.", "The cells' own indices are 2.045, 2.070, 2.050, 2.054, and those cells' mean density is 6.047 g/cm³."]}, "run_times": ["r²SCAN response to a field in our DFT code, 4 runs (98 to 100 atoms): 26 to 30 s each on one H100."]}